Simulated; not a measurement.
{"formula": "Co3P6O20", "space_group": "C222_1", "property": "magnetic ground state among collinear orders", "method": {"name": "r²SCAN+U (U = 2.3 eV on Co)", "program": "dft", "known_error": "On oxides and halides with a U in our tests, it told rightly whether a magnet has a net moment or is an antiferromagnet in 158 of 184, missed measured ordered moments by 0.3 μB on average, and gave an order to 10 of 11 that really have none. Its competing phases and elements may have used any of our builds. Put on one zero, their energies agreed within 0.13 meV per atom in nine of ten, but about one magnetic run in fifty ended in another state."}, "notes": ["The moments are spins alone, and a site's is that within a sphere whose radius is about 0.4 of its atom's shortest bond.", "A label such as Co1 counts that element's sites, in the structure's order.", "In our tests on oxides, the gap in r²SCAN with a U missed measured ones by 0.5 eV on average, and was about as often too wide as too narrow."], "caution": "Some of these results are doubtful; see the notes after them.", "values": {"magnetic_order": "ferrimagnetic", "kind_of_order_is_decided_in_this_method": false, "net_moment_μB_per_formula_unit": 3.0, "magnetisation_T": 0.086, "site_moments_μB": {"Co1": 2.91, "Co2": 3.15, "Co3": -3.2, "O1": -0.2, "O2": 0.1, "O4": 0.08, "O5": 0.06, "O6": -0.15, "O7": -0.09, "O10": 0.13}, "list_of_orders": [{"order": "spins opposed in none of the Co1–Co2 pairs at 4.63 Å, all of the Co2–Co3 pairs at 5.10 Å and none of the Co1–Co3 pairs at 5.18 Å", "energy_meV_per_magnetic_atom": -7.4}, {"order": "spins opposed in half of the Co1–Co2 pairs at 4.63 Å, half of the Co2–Co3 pairs at 5.10 Å and half of the Co1–Co3 pairs at 5.18 Å", "energy_meV_per_magnetic_atom": -6.7}, {"order": "spins opposed in all of the Co1–Co2 pairs at 4.63 Å, none of the Co2–Co3 pairs at 5.10 Å and all of the Co1–Co3 pairs at 5.18 Å", "energy_meV_per_magnetic_atom": -6.5}, {"order": "the ground state's order (spins opposed in none of the Co1–Co2 pairs at 4.63 Å, all of the Co2–Co3 pairs at 5.10 Å and all of the Co1–Co3 pairs at 5.18 Å)", "energy_meV_per_magnetic_atom": -6.1}, {"order": "parallel spins", "energy_meV_per_magnetic_atom": 0}]}, "structure": {"cell": {"a": 10.123, "b": 13.142, "c": 12.239}, "sites": [["Co", "4a", 0.1392, 0, 0], ["Co", "4b", 0, 0.2422, 0.25], ["Co", "4b", 0, 0.7002, 0.25], ["P", "8c", 0.0556, 0.2031, 0.5151], ["P", "8c", 0.2313, 0.1394, 0.683], ["P", "8c", 0.2377, 0.0602, 0.2229], ["O", "8c", 0.0105, 0.2874, 0.5921], ["O", "8c", 0.0318, 0.1095, 0.9731], ["O", "8c", 0.0772, 0.2405, 0.4016], ["O", "8c", 0.1242, 0.3479, 0.2021], ["O", "8c", 0.1295, 0.137, 0.2108], ["O", "8c", 0.1307, 0.4007, 0.7625], ["O", "8c", 0.1387, 0.194, 0.7582], ["O", "8c", 0.1942, 0.0212, 0.6857], ["O", "8c", 0.1992, 0.1673, 0.5595], ["O", "8c", 0.2448, 0.5004, 0.6166]], "relaxed_in": "r²SCAN+U (U = 2.3 eV on Co)", "starting_structure": "a calculated one from the Materials Project"}, "ground_state": {"method": "r²SCAN+U", "program": "dft", "energy_above_hull_meV_per_atom": 88}, "notes_on_the_results": {"notes": ["By their coarse meshes of k-points, the list's energies can be several meV off.", "Started from a learned potential's guess instead, DFT relaxes the crystal into another form, with space group C222_1 and 13.43 Å³ per atom, which is 7 meV per atom lower, and which the energy above the hull doesn't count. That form is ferrimagnetic, with moments of up to 3.14 μB within atomic spheres.", "The magnetic order is undecided, since the lowest states are too close to rank with confidence. One of them has a net moment of 5.0 μB per formula unit, and the values are for another. Spins are parallel out to 4.63 Å, and opposed in all of the Co2–Co3 pairs at 5.09 Å and in all of the Co1–Co3 pairs at 5.18 Å.", "This is the lowest state found from 30 collinear starts. The list's distances and energies, per Co, are from rougher runs with fewer k-points, on the structure relaxed from parallel spins. With the two compared states relaxed and with the full k-points, this state lies 9.6 meV per Co below parallel spins. The order that is lowest in the list has no final run to set against this one, so the pattern of the opposed spins is in doubt. The list leaves out further states, from −6.4 up.", "The electrons with a U may settle in several states, and this is the lowest that a search found in this cell. A run that starts from free atoms' orbitals, with high parallel spins, ends instead in another insulating state. Before DFT's relaxation, which may have begun from a structure that a learned potential had relaxed, that lies 3 meV per atom above the lowest state that a search of the orbitals finds."]}}